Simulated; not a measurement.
{"subject": "Diffusion of one Au adatom at a close-packed step of Ta(110)", "series": ["Adatoms at a close-packed step of Ta(110), in which the adatom changes", "Au adatoms at a close-packed step of metals' bcc (110) faces, in which the substrate's metal changes"], "substrate": "The cell has Ta₈₀ and one adatom, in 11.37 × 12.28 Å at 90°, and is 25.1 Å high. It was cut from the bcc crystal (a = 3.281 Å in PBEsol), with close-packed rows along x, and its lowest 40 atoms are held. The slab is the vicinal (5 4 1) face, whose straight steps have no kinks and lie only four or five rows apart. The clean slab was relaxed in each semilocal method, also from one random shake, which found nothing lower by over 0.02 eV. No other reconstruction was tried, whatever the real face does.", "method": {"PBEsol": "Plane-wave PAW in the DFT code, with a cutoff of 420 eV (the middle of a smooth one), 3 × 3 k-points centred on Γ, Gaussian smearing of 0.15 eV extrapolated to zero, and a dipole correction. Sites and saddles were run without spin, unless a test of each found a lower magnetic state. Each site and saddle is converged to 0.03 eV/Å on DFT's own forces, and each saddle's DFT curvature along its path is negative or nearly zero, unless a doubt says otherwise. Forces had an SCF tolerance of 1e-6 eV an atom, which is looser than the default. Each energy had the default, and the program's search for lower electronic states. In a magnetic slab that search keeps the order of the slab's moments.", "r²SCAN+rVV10": "Converged in the same way at its own lattice constant (+0.4%), with a cutoff of 450 eV. Its points began at PBEsol's, and it had no search of its own for other sites or paths.", "RPBE": "Converged in the same way at its own lattice constant (+1.8%), with a cutoff of 420 eV. PBEsol's points didn't give its barriers, so it had a search of its own, from those paths.", "search": "The learned potential PET-MAD-S v1.6.0 and then PET-OMAD-S v1.0.0, corrected to this case's 45 PBEsol points, proposed the structures. From 26 unlike places it found 5 sites and traced 5 paths between sites, and 3 exchanges with one surface atom, of which DFT followed the lowest if it came within about 0.6 eV of the hops. Every energy here is DFT's, but which sites a saddle joins, and the stability of each point in other directions, rest on that corrected potential.", "left_out": "The energies have no zero-point or thermal part, and no spin–orbit coupling. The cell is neutral, and the surface has no defects but those named."}, "known_errors": ["Against 5 measured barriers along steps, r²SCAN+rVV10's median error is 35% (0.27 eV), and against 10 measured Ehrlich–Schwoebel barriers it is 0.15 eV (120% of their mean size), with 0.68 eV the worst. PBEsol's are 39% and 136%, and RPBE's 30% and 98%. Always guessing the median measured value would err by 18% and 0.05 eV (44%), so both miss our marks. It was noticed afterwards that one measured descent probably counts from a trap at the step's brink. Counted so, r²SCAN+rVV10's median error falls to 0.10 eV (85%), which still misses. Real steps have kinks, at which descent can be easier. On flat faces, mostly of metals, r²SCAN+rVV10's barriers have a median error of 26% against 87 measurements, which misses our mark of 20%.", "Against 26 measured adsorption energies of metal atoms, nearly all on metals, r²SCAN+rVV10's median error is 26% (0.53 eV; always guessing the measured median gives 15%), and it binds too strongly in 21. That misses our mark of 10%.", "A harder search from other starts, begun on another potential, was made for 7 random cases of this sort (1 slower one had not ended, and may do worse). It changed none of 27 barriers by over 0.03 eV, and 1 more had a value in only one of the searches. Rearranged structures are only met by chance, and it met one over 0.1 eV below the usual search's lowest in none of those cases.", "In 4 random cases at steps, one more layer with a finer k-mesh and more vacuum changed barriers by a mean of 0.02 eV (4% of their mean size) and at most 0.05 eV, and adsorption energies by a mean of 0.01 eV (1% or less of their mean size) and at most 0.01 eV. It changed one case's Ehrlich–Schwoebel barriers by more, from +0.09 to -0.06 eV by a hop, and from -0.07 to -0.16 by exchange. Wider terraces weren't tried. "], "meanings": "An adsorption energy is from the clean slab and the free atom, and is negative where the atom binds. The terrace's hop runs along the step, between the first and second rows behind the edge's own. A barrier for descending counts from the lowest site at the brink, or from the terrace's if the brink has none. An Ehrlich–Schwoebel barrier is the descent's saddle less that of the terrace's hop. In an exchange the adatom takes the place of an atom of the edge, and pushes it out to the step's foot. Exchange on the terrace and along the foot isn't covered, though on some (100) faces it is the terrace's easier move.", "doubts": ["Some of these results are doubtful; see the notes after them."], "energies_eV": {"barrier for hopping on the terrace": {"PBEsol": 0.428, "r²SCAN+rVV10": 0.431, "RPBE": 0.349}, "barrier for hopping along the step's foot": {"PBEsol": 0.437, "r²SCAN+rVV10": 0.462, "RPBE": 0.348}, "barrier for descending by a hop": {"PBEsol": 0.439, "r²SCAN+rVV10": 0.452, "RPBE": 0.279}, "Ehrlich–Schwoebel barrier, by a hop": {"PBEsol": 0.209, "r²SCAN+rVV10": 0.213, "RPBE": 0.094}, "barrier for descending by exchange": {"PBEsol": 0.916, "r²SCAN+rVV10": 0.945, "RPBE": 0.994}, "Ehrlich–Schwoebel barrier, by exchange": {"PBEsol": 0.686, "r²SCAN+rVV10": 0.706, "RPBE": 0.81}, "energy at the step's foot, from the terrace": {"PBEsol": -0.33, "r²SCAN+rVV10": -0.322, "RPBE": -0.137}, "adsorption energy at the step's foot": {"PBEsol": -4.909, "r²SCAN+rVV10": -5.059, "RPBE": -3.804}}, "agreement_between_methods": ["The barrier for hopping along the step's foot spans 0.114 eV among these 3 methods, or 27% of their mean size.", "The adsorption energy at the step's foot spans 1.255 eV among these 3 methods, or 27% of their mean size.", "Of descent by a hop and descent by exchange, descent by a hop is lower in PBEsol, r²SCAN+rVV10 and RPBE.", "They agree on the sign of each energy that more than one of them gives."], "rates_per_second": {"about": "At 25, 100, 250 and 400 °C, for crossing one copy of that saddle from the site that its barrier counts from, by transition-state theory with no tunnelling or recrossing. Every method takes PBEsol's prefactors, which treat the adatom alone, on a held slab, as a quantum harmonic oscillator. The prefactors haven't been checked against measurements, and an error of 0.1 eV in a barrier changes a rate 49-fold at 25 °C and 5.6-fold at 400 °C.", "hopping on the terrace": {"prefactor": "8.4e11, 8.4e11, 8.4e11, 8.4e11 (from vibrations of 0.8, 2.3 and 3.5 THz at the site, and 2.2 and 3.6 THz across the saddle)", "PBEsol": "4.9e4, 1.4e6, 6.4e7, 5.3e8", "r²SCAN+rVV10": "4.4e4, 1.3e6, 5.9e7, 5.0e8", "RPBE": "1.1e6, 1.6e7, 3.7e8, 2.1e9", "fastest_over_slowest": "24, 13, 6.2, 4.1"}, "hopping along the step's foot": {"prefactor": "1.5e12, 1.5e12, 1.5e12, 1.5e12 (from vibrations of 1.5, 2.1 and 3.4 THz at the site, and 2.2 and 3.3 THz across the saddle)", "PBEsol": "6.1e4, 1.9e6, 9.2e7, 7.9e8", "r²SCAN+rVV10": "2.3e4, 8.6e5, 5.3e7, 5.2e8", "RPBE": "2.0e6, 3.0e7, 6.6e8, 3.7e9", "fastest_over_slowest": "85, 35, 13, 7.1"}, "descending by a hop": {"prefactor": "8.6e11, 8.6e11, 8.6e11, 8.6e11 (from vibrations of 0.8, 2.1 and 3.5 THz at the site, and 1.9 and 3.5 THz across the saddle)", "PBEsol": "3.3e4, 1.0e6, 5.1e7, 4.5e8", "r²SCAN+rVV10": "2.0e4, 6.8e5, 3.8e7, 3.6e8", "RPBE": "1.7e7, 1.5e8, 1.8e9, 7.0e9", "fastest_over_slowest": "8.4e2, 2.2e2, 46, 20"}, "descending by exchange": {"prefactor": "8.4e11, 8.4e11, 8.4e11, 8.4e11 (assumed to be that for hopping on the terrace, so these rates may be tenfold off or more)", "PBEsol": "2.8e-4, 3.6e-1, 1.3e3, 1.2e5", "r²SCAN+rVV10": "9.0e-5, 1.5e-1, 6.6e2, 7.1e4", "RPBE": "1.3e-5, 3.2e-2, 2.2e2, 3.1e4", "fastest_over_slowest": "21, 11, 5.6, 3.8"}}, "sites_and_saddles_in_PBEsol": {"terrace site": {"nearest_neighbours_A": "2 Ta at 2.67, 1 Ta at 2.98, 1 Ta at 3.02", "distance_beyond_the_edge's_row_A": -3.89, "height_over_the_edge's_row_A": 2.09, "most_displaced_atom_of_the_slab": "Ta, by 0.11 Å", "adatom's_Bader_charge_e": -0.7, "adatom's_Hirshfeld_moment_muB": 0.0, "change_in_the_work_function_eV": -0.11, "atoms_around_the_adatom_A": "Au 0.00 0.00 0.00; Ta 1.06 1.03 -2.22; Ta -1.00 -1.79 -1.71; Ta -1.82 0.92 -2.17; Ta 1.87 -1.66 -1.69; Ta 0.03 -0.77 -4.13"}, "saddle on the terrace": {"energy_over_the_terrace_site_eV": 0.428, "nearest_neighbours_A": "2 Ta at 2.62", "distance_beyond_the_edge's_row_A": -3.86, "height_over_the_edge's_row_A": 2.2, "most_displaced_atom_of_the_slab": "Ta, by 0.13 Å", "adatom's_Bader_charge_e": -0.68, "adatom's_Hirshfeld_moment_muB": 0.0, "change_in_the_work_function_eV": -0.11, "adatom's_rough_share_of_the_motion_along_the_path": 0.97, "atoms_around_the_adatom_A": "Au 0.00 0.00 0.00; Ta 0.48 -1.79 -1.85; Ta -0.48 1.03 -2.36; Ta -2.36 -1.68 -1.78; Ta 2.37 0.94 -2.27; Ta 3.31 -1.72 -1.83; Ta -3.31 0.96 -2.32"}, "site at the brink": {"energy_over_the_terrace_site_eV": 0.197, "nearest_neighbours_A": "2 Ta at 2.67, 1 Ta at 2.94, 1 Ta at 3.06", "distance_beyond_the_edge's_row_A": -1.14, "height_over_the_edge's_row_A": 2.08, "most_displaced_atom_of_the_slab": "Ta, by 0.16 Å", "adatom's_Bader_charge_e": -0.72, "adatom's_Hirshfeld_moment_muB": 0.0, "change_in_the_work_function_eV": -0.03, "atoms_around_the_adatom_A": "Au 0.00 0.00 0.00; Ta -0.95 -1.67 -1.86; Ta 0.95 1.11 -2.24; Ta 1.92 -1.39 -1.74; Ta -1.92 0.97 -2.18; Ta -0.01 -0.72 -4.17"}, "saddle of the descent by a hop": {"energy_over_the_terrace_site_eV": 0.637, "nearest_neighbours_A": "1 Ta at 2.64, 1 Ta at 2.65", "distance_beyond_the_edge's_row_A": 1.25, "height_over_the_edge's_row_A": 1.91, "most_displaced_atom_of_the_slab": "Ta, by 0.06 Å", "adatom's_Bader_charge_e": -0.58, "adatom's_Hirshfeld_moment_muB": 0.0, "change_in_the_work_function_eV": 0.04, "adatom's_rough_share_of_the_motion_along_the_path": 1.0, "atoms_around_the_adatom_A": "Au 0.00 0.00 0.00; Ta 1.43 0.84 -2.05; Ta -1.43 0.86 -2.06; Ta 0.38 -0.99 -3.88; Ta 0.39 3.38 -2.52; Ta -2.46 -1.00 -3.88"}, "saddle of the descent by exchange": {"energy_over_the_terrace_site_eV": 1.113, "nearest_neighbours_A": "1 Ta at 2.67, 1 Ta at 2.72, 1 Ta at 2.85, 1 Ta at 2.92, 1 Ta at 3.12", "distance_beyond_the_edge's_row_A": -0.5, "height_over_the_edge's_row_A": 1.12, "most_displaced_atom_of_the_slab": "Ta, by 1.92 Å, with its neighbours 1 Ta at 2.55, 1 Ta at 2.59, 1 Au at 2.67, 1 Ta at 2.96 Å", "adatom's_Bader_charge_e": -1.0, "adatom's_Hirshfeld_moment_muB": 0.0, "change_in_the_work_function_eV": 0.06, "adatom's_rough_share_of_the_motion_along_the_path": 0.34, "atoms_around_the_adatom_A": "Au 0.00 0.00 0.00; Ta 0.25 -2.54 -0.79; Ta -1.30 1.87 -1.48; Ta 1.63 1.89 -1.39; Ta 2.62 -0.78 -1.01; Ta -2.83 -0.71 -1.10; Ta 0.63 0.04 -3.21; Ta -1.33 -2.57 -2.84; Ta -2.21 0.13 -3.46"}, "site at the step's foot": {"energy_over_the_terrace_site_eV": -0.33, "nearest_neighbours_A": "1 Ta at 2.63, 1 Ta at 2.80, 1 Ta at 2.83, 1 Ta at 2.98", "distance_beyond_the_edge's_row_A": 2.62, "height_over_the_edge's_row_A": -0.08, "most_displaced_atom_of_the_slab": "Ta, by 0.15 Å", "adatom's_Bader_charge_e": -0.9, "adatom's_Hirshfeld_moment_muB": 0.0, "change_in_the_work_function_eV": 0.03, "atoms_around_the_adatom_A": "Au 0.00 0.00 0.00; Ta 0.98 0.76 -2.31; Ta -0.95 -2.00 -1.72; Ta -0.90 2.66 -0.34; Ta -1.95 0.72 -2.13; Ta 1.90 2.49 -0.41; Ta 1.91 -1.90 -1.72"}, "saddle along the step's foot": {"energy_over_the_terrace_site_eV": 0.107, "nearest_neighbours_A": "1 Ta at 2.64, 1 Ta at 2.75, 1 Ta at 2.76", "distance_beyond_the_edge's_row_A": 2.69, "height_over_the_edge's_row_A": 0.07, "most_displaced_atom_of_the_slab": "Ta, by 0.09 Å", "adatom's_Bader_charge_e": -0.81, "adatom's_Hirshfeld_moment_muB": 0.0, "change_in_the_work_function_eV": 0.03, "adatom's_rough_share_of_the_motion_along_the_path": 0.94, "atoms_around_the_adatom_A": "Au 0.00 0.00 0.00; Ta -0.67 0.81 -2.42; Ta 0.40 -1.93 -1.92; Ta 0.44 2.68 -0.53; Ta 2.22 0.77 -2.30; Ta -2.41 2.57 -0.59; Ta -2.43 -1.87 -1.88"}}, "clean_surface": {"work_function_eV": {"PBEsol": 4.48, "r²SCAN+rVV10": 4.53, "RPBE": 4.24}, "largest_Hirshfeld_moment_of_an_atom_muB": {"PBEsol": 0.0, "r²SCAN+rVV10": 0.38, "RPBE": 0.0}}, "free_atom": {"moment_muB": {"PBEsol": 1.0, "r²SCAN+rVV10": 1.0, "RPBE": 1.0}}, "notes_on_the_results": {"doubts": ["The separate search in RPBE gave a lower barrier for descending by a hop. Its saddle isn't quite PBEsol's, so the difference may be a missed path's, and not the functional's.", "For the terrace site and saddle on the terrace, the program warned in r²SCAN+rVV10 that it couldn't confirm the electronic state as the lowest.", "The clean slab is magnetic in r²SCAN+rVV10 (up to 0.38 μB on an atom), but not in PBEsol and RPBE. That magnetism may be an error of the functional, which its values then carry."]}, "run_times": ["r²SCAN+rVV10 relaxation of a bulk metal in the DFT code (1 atoms): 12 s on 8 vCPUs (AMD EPYC).", "r²SCAN+rVV10 relaxation of a clean slab (80 atoms): 391 s on one H100.", "PBEsol relaxation of a bulk metal in the DFT code (1 atoms): 8 s on 8 vCPUs (AMD EPYC).", "PBEsol relaxation of a clean slab, 2 runs (80 atoms): 20 to 40 s each on one H100.", "search for sites and paths on the learned potential PET-MAD-S v1.6.0 (81 atoms): 337 s on 8 vCPUs (AMD EPYC).", "PBEsol single points that steer the search in the DFT code, 6 runs (81 atoms): 12 to 28 s each on one H100.", "search for sites and paths on the learned potential PET-OMAD-S v1.0.0, corrected to the DFT points so far, 8 runs (81 atoms): 150 to 503 s each on 8 vCPUs (AMD EPYC, Intel Xeon).", "PBEsol points that settle a minimum, and its search for lower states, in the DFT code, 4 runs (81 atoms): 43 to 52 s each on one H100.", "PBEsol points that settle a saddle, and its search for lower states, in the DFT code, 5 runs (81 atoms): 53 to 58 s each on one H100.", "PBEsol single point of a clean slab, with the search for lower states, in the DFT code (80 atoms): 34 s on one H100.", "PBEsol states of a free atom in the DFT code (1 atoms): 10 s on 8 vCPUs (AMD EPYC).", "PBEsol single points for the adatom's vibrations in the DFT code, 6 runs (81 atoms): 30 to 42 s each on one H100.", "r²SCAN+rVV10 single point of a clean slab, with the search for lower states, in the DFT code (80 atoms): 180 s on one H100.", "r²SCAN+rVV10 states of a free atom in the DFT code (1 atoms): 21 s on 8 vCPUs (AMD EPYC).", "r²SCAN+rVV10 points that settle a minimum, and its search for lower states, in the DFT code, 3 runs (81 atoms): 133 to 216 s each on one H100.", "r²SCAN+rVV10 points that settle a saddle, and its search for lower states, in the DFT code, 4 runs (81 atoms): 137 to 210 s each on one H100.", "RPBE relaxation of a bulk metal in the DFT code (1 atoms): 9 s on 8 vCPUs (AMD EPYC).", "RPBE relaxation of a clean slab, 2 runs (80 atoms): 24 to 44 s each on one H100.", "RPBE single point of a clean slab, with the search for lower states, in the DFT code (80 atoms): 39 s on one H100.", "RPBE states of a free atom in the DFT code (1 atoms): 9 s on 8 vCPUs (AMD EPYC).", "RPBE points that settle a minimum, and its search for lower states, in the DFT code, 3 runs (81 atoms): 50 to 64 s each on one H100.", "RPBE points that settle a saddle, and its search for lower states, in the DFT code, 5 runs (81 atoms): 57 to 83 s each on one H100.", "RPBE single points that steer the search in the DFT code, 4 runs (81 atoms): 19 to 26 s each on one H100."]}